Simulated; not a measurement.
{"formula": "Rb3Pr2SmO6", "space_group": "C2/m", "property": "band gap", "method": {"name": "HSE06, without phonons or spin–orbit coupling", "program": "our DFT code", "known_error": "In our tests on crystals other than halides to which it gave 4 to 6 eV, HSE06 missed 14 measured band gaps by 0.4 eV on average, nearly always too narrow, and 28 edges of absorption by as much, either way."}, "notes": ["Real 4f levels can lie within the gap, and absorb light below it.", "Coordinates of k are in the reciprocal axes of the conventional cell.", "The remaining notes are on the crystal's structure and ground state.", "Pr and Sm are calculated as trivalent, with their 4f electrons held in the core, so those moments and levels are left out. Their PAW files are pslibrary's, regenerated with an added f projector that was set by agreement with VASP."], "values": {"band_gap_eV": 4.82, "gap_type": "indirect", "valence_top_at": "Γ", "conduction_bottom_at": "zone-boundary point k = (0, 1, 0)", "least_direct_gap_eV": 4.88, "least_direct_gap_at": "zone-boundary point k = (0.5, 0.5, −0.5)"}, "structure": {"cell": {"a": 6.323, "b": 10.952, "c": 6.892, "beta": 107.8}, "sites": [["Rb", "2a", 0, 0, 0], ["Rb", "4g", 0, 0.3343, 0], ["Pr", "4h", 0, 0.1667, 0.5], ["Sm", "2d", 0, 0.5, 0.5], ["O", "4i", 0.2342, 0, 0.6826], ["O", "8j", 0.2241, 0.3367, 0.6826]], "relaxed_in": "r²SCAN", "starting_structure": "a calculated one from the Alexandria database"}, "ground_state": {"method": "r²SCAN", "program": "our DFT code", "energy_above_hull_meV_per_atom": 2, "band_gap_eV": 3.83, "magnetic_order_without_4f_moments": "none"}, "notes_on_the_results": {"notes": ["The remaining notes are on the crystal's structure and ground state.", "Pr's filled 4f level can really lie above the anions' bands, and narrow the gap greatly. Pr₂O₃'s measured optical gap is 3.9 eV (quoted by Boust et al., arXiv:2110.00400), while in our test HSE06 gave 5.3 with Pr's 4f shell frozen. Sm's empty 4f level may really lie below the conduction band, and narrow the gap."]}, "run_times": {"this_property": ["Our DFT code, HSE06 single point with band energies (12 atoms, 3×3×3 k-mesh, bands at 8 k-points): 2.3 min on 16 vCPUs (Intel Xeon)."]}}